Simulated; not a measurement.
{"formula": "Co2Pd9Cu", "space_group": "P4/mmm", "property": "relaxed structure and formation energy", "method": {"name": "r²SCAN", "program": "dft", "known_error": "On magnetic metals in our tests, it missed measured formation enthalpies by 0.08 eV per atom and volumes by 2% on average. Its competing phases and elements may have used any of our builds. Put on one zero, their energies agreed within 0.13 meV per atom in nine of ten, but about one magnetic run in fifty ended in another state."}, "notes": ["A learned potential took the relaxation's first steps, and DFT finished it. No distortion of lower symmetry was looked for, except any that an order of spins or orbitals brings, so the crystal may be unstable against one.", "The hull is built from a list of measured and predicted phases of these elements, in the same method. Most of those were relaxed by a learned potential and then loosely by DFT, which in a few left the potential's cell as it was.", "In our tests the cohesive energies of 22 transition metals missed by 0.4 eV per atom on average, and a compound carries its elements' errors in proportion.", "The states at the Fermi level are averaged over about 0.1 eV.", "A label such as Pd1 counts that element's sites, in the structure's order.", "The formation energy is relative to ferromagnetic fcc Co (lower in r²SCAN than its usual form), fcc Pd (ferromagnetic in r²SCAN, unlike the real metal; the moments lower that metal by about 10 meV per Pd atom) and fcc Cu.", "Our list of phases has no other structure of this formula, so none was compared.", "r²SCAN puts the magnetic metals Cr, Fe and Co too low in energy beside many of their compounds, so one that has been made can seem unstable, most of all where that element is among its competing phases. In our tests, the formation energies of CoSb, Co₂P, Zr₂Co, HfCo₂, FeGe, FeSi and Cr₃Si lay about 0.1 to 0.2 eV per atom above measured ones, but those of Pt's alloys with Cr or Fe (CrPt₃, FePt, FePt₃ and Fe₃Pt) lay about as far below.", "r²SCAN can give a metal moments that are too large, or that the real one lacks, and can choose the wrong order."], "values": {"formation_energy_eV_per_atom": -0.013, "energy_above_hull_meV_per_atom": 26, "cohesive_energy_eV_per_atom": 4.2, "band_gap_eV": 0.0, "states_at_fermi_level_per_eV_per_atom": 0.94, "unenhanced_sommerfeld_coefficient_mJ_per_K2_per_mol_of_atoms": 2.22, "density_g_per_cm3": 11.09, "volume_Å3_per_atom": 14.22, "magnetic_order": "ferromagnetic", "kind_of_order_is_decided_in_this_method": true, "net_moment_μB_per_formula_unit": 7.01, "dimensions_of_bonding": 3, "is_polar": false, "nearest_neighbours_Å": {"Co–Pd": 2.69, "Pd–Cu": 2.71, "Pd–Pd": 2.71}, "neighbours": {"Co": "12 Pd (4 at 2.69, 4 at 2.71 and 4 at 2.75 Å) [cuboctahedron]", "Pd1": "4 Cu at 2.71 Å and 8 Pd at 2.73 Å [cuboctahedron]", "Pd2": "8 Pd (4 at 2.71 and 4 at 2.72 Å) and 4 Co at 2.75 Å [cuboctahedron]", "Pd3": "4 Co at 2.71 Å and 8 Pd (4 at 2.72 and 4 at 2.73 Å) [cuboctahedron]", "Pd4": "2 Co at 2.69 Å, 8 Pd (4 at 2.71 and 4 at 2.73 Å) and 2 Cu at 2.73 Å [cuboctahedron]", "Cu": "12 Pd (4 at 2.71 and 8 at 2.73 Å) [cuboctahedron]"}, "shortest_distances_of_other_pairs_Å": {"Co–Co": 3.83, "Cu–Cu": 3.83, "Co–Cu": 3.83}, "lowest_mixture_of_other_formulas": [{"formula": "CoPd8", "space_group": "I4/mmm", "share_of_atoms": 0.5, "formation_energy_eV_per_atom": -0.021, "structure_is_from": "OQMD"}, {"formula": "CoPd2", "space_group": "I4/mmm", "share_of_atoms": 0.333, "formation_energy_eV_per_atom": -0.025, "structure_is_from": "Alexandria"}, {"formula": "PdCu", "space_group": "Pm-3m", "share_of_atoms": 0.167, "formation_energy_eV_per_atom": -0.124, "structure_is_from": "the Materials Project"}], "energy_above_that_mixture_meV_per_atom": 26}, "structure": {"cell": {"a": 3.83, "c": 11.629}, "sites": [["Co", "2g", 0, 0, 0.3297], ["Pd", "1c", 0.5, 0.5, 0], ["Pd", "2e", 0, 0.5, 0.5], ["Pd", "2h", 0.5, 0.5, 0.3343], ["Pd", "4i", 0, 0.5, 0.1675], ["Cu", "1a", 0, 0, 0]], "relaxed_in": "r²SCAN", "before_relaxation": {"source": "a calculated one from the Alexandria database", "space_group": "P4/mmm", "cell": {"a": 3.878, "c": 11.637}, "sites": [["Co", "2g", 0, 0, 0.3308], ["Pd", "1c", 0.5, 0.5, 0], ["Pd", "2e", 0, 0.5, 0.5], ["Pd", "2h", 0.5, 0.5, 0.3348], ["Pd", "4i", 0, 0.5, 0.1689], ["Cu", "1a", 0, 0, 0]]}}, "run_times": {"relaxation_and_ground_state": ["The learned potential PET-OMat, first guess at the structure, which DFT may not use (12 atoms): 13 s on 4 vCPUs (Intel Xeon).", "r²SCAN single point, 8 runs (12 atoms): from 11 s (243 k-points, light settings) to 35 s (243 k-points, spin-polarised, light settings) on 4 vCPUs (AMD EPYC), summing to 2.8 min.", "r²SCAN single point, 14 runs (spin-polarised): from 18 s (24 atoms, 98 k-points, light settings) to 7.2 min (48 atoms, 192 k-points) on 16 vCPUs, summing to 15 min.", "r²SCAN relaxation, 5 runs (spin-polarised): from 26 s (12 atoms, 256 k-points, 5 steps) to 6.8 min (48 atoms, 192 k-points, 5 steps) on 16 vCPUs (AMD EPYC), summing to 13 min.", "r²SCAN single point, 2 runs (24 atoms, 100 k-points, spin-polarised, light settings): 25 to 31 s each on 16 vCPUs (AMD EPYC).", "r²SCAN single point with band energies (12 atoms, 768 k-points, bands at 126 k-points, spin-polarised): 34 s on 16 vCPUs (AMD EPYC).", "Together these used 8.0 vCPU-hours."]}}